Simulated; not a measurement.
{"formula": "CaPd4Au8", "space_group": "I4/mmm", "property": "electric field gradients and quadrupole couplings", "method": {"name": "r²SCAN", "program": "our DFT code", "known_error": "These runs use's own PAW data, which differ from the ground state's."}, "notes": ["The gradients are for atoms at rest. Vzz is the tensor's principal value of largest size. A coupling is the size of eQVzz/h, for the isotope's tabulated quadrupole moment Q (Stone, IAEA, INDC(NDS)-0833, 2021). A site's number counts its element's sites in the structure's order.", "Spin–orbit coupling is left out, which can move the gradients at and beside Au. In our tests it moved some heavy elements' by next to nothing, and Bi's in Bi₂Se₃ by over half."], "caution": "Some of these results are doubtful; see the notes after them.", "structure": {"cell": {"a": 9.217, "c": 5.558}, "sites": [["Ca", "2a", 0, 0, 0], ["Pd", "8f", 0.25, 0.25, 0.25], ["Au", "8i", 0.336, 0, 0], ["Au", "8j", 0.2795, 0.5, 0]], "relaxed_in": "r²SCAN", "starting_structure": "a calculated one from the Alexandria database"}, "values": {"sites": {"Ca": {"Vzz_1e21_V_per_m2": 1.32, "asymmetry": 0.0, "isotope": "43Ca", "quadrupole_coupling_size_MHz": 1.31, "highest_NQR_line_MHz": 0.28}, "Pd": {"Vzz_1e21_V_per_m2": -4.3, "asymmetry": 0.51, "isotope": "105Pd", "quadrupole_coupling_size_MHz": 68.6, "highest_NQR_line_MHz": 19.7}, "Au1": {"Vzz_1e21_V_per_m2": 14.8, "asymmetry": 0.84, "Vzz_axis": "at right angles to c (along its bonds to Au and Ca)", "isotope": "197Au", "quadrupole_coupling_size_MHz": 195, "highest_NQR_line_MHz": 108}, "Au2": {"Vzz_1e21_V_per_m2": -18.8, "asymmetry": 0.29, "Vzz_axis": "at right angles to c", "isotope": "197Au", "quadrupole_coupling_size_MHz": 249, "highest_NQR_line_MHz": 126}}}, "ground_state": {"method": "r²SCAN", "program": "our DFT code", "energy_above_hull_meV_per_atom": 32, "magnetic_order": "none"}, "notes_on_the_results": {"notes": ["By Löwdin's projections in our DFT code, Au1's d orbitals hold 9.77 electrons, and dxy + dx²−y² − (dxz + dyz)/2 − dz² is −0.02, with z along the axis of Vzz; Au2's d orbitals hold 9.75 electrons, and dxy + dx²−y² − (dxz + dyz)/2 − dz² is +0.04, with z along the axis of Vzz. These counts move charge from anions to cations, so they compare only between sites with like neighbours, and to about 0.03 electron. A positive imbalance makes Vzz more positive, but uneven p orbitals, which aren't counted, often outweigh it.", "The gradient at Pd is what is left of large parts that cancel. In our repeats of gradients over 0.3 × 10²¹ V/m² that passed our other checks, our DFT code's and VASP's sizes differed by over a quarter at 3 of 36 sites of Pd.", "The gradient at Au1 and Au2 is less sure than the known error says. Those of linear gold(I) were 11 to 38% too small, and those of square-planar gold(III) up to 1.9 mm/s off, most of all where the measured one is near zero.", "At Ca and Pd, a coarser mesh of k-points may change the gradient by up to a quarter, or by 0.04 × 10²¹ V/m² where it is small.", "Where the asymmetry is near 1, Vzz's sign and axis say little."]}, "run_times": {"this_property": ["Our DFT code, r²SCAN single point with electric field gradients (13 atoms, 864 k-points): 76 s on 4 vCPUs (Intel Xeon).", "Our DFT code, r²SCAN single point with electric field gradients on a coarser k-mesh as a check (13 atoms, 384 k-points): 72 s on 4 vCPUs (Intel Xeon).", "Our DFT code, r²SCAN single point (13 atoms, 384 k-points): 47 s on 4 vCPUs (AMD EPYC).", "Together these used 13 vCPU-minutes."]}}